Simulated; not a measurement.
{"formula": "La3Pt8Ga3", "space_group": "C2/m", "property": "Bader charges", "method": {"name": "r²SCAN, with Bader's analysis of the density", "program": "our DFT code", "known_error": "In our tests on over 100 crystals, our DFT code's and VASP's mean charges of an element differed by 0.01 e in the median, and by about 0.3 e at most, in perchlorates, where our DFT code's match a calculation with all the electrons."}, "notes": ["Sites are numbered by element in the order of the structure's list, and are given only where an element's atoms differ by 0.05 e or more.", "A Bader charge is not an oxidation state: in a salt it's usually smaller, and in an alloy it also counts how the atoms share the space.", "Our own script averages the atoms' charges, and gives any maximum of the density on a bond between two like atoms of a non-metal or metalloid to those atoms.", "Electrons between the atoms, as in an electride, count as an atom's unless the density has a maximum there.", "The values leave out spin–orbit coupling."], "structure": {"cell": {"a": 16.187, "b": 4.351, "c": 9.097, "beta": 121.28}, "sites": [["La", "2a", 0, 0, 0], ["La", "4i", 0.2947, 0, 0.3383], ["Pt", "4i", 0.1097, 0, 0.3816], ["Pt", "4i", 0.1312, 0, 0.8339], ["Pt", "4i", 0.3558, 0, 0.7598], ["Pt", "4i", 0.4917, 0, 0.3185], ["Ga", "2c", 0, 0, 0.5], ["Ga", "4i", 0.3212, 0, 0.9969]], "relaxed_in": "r²SCAN", "starting_structure": "a calculated one from the Alexandria database"}, "values": {"mean_charges_e": {"La": 1.7, "Pt": -0.89, "Ga": 0.66}, "charges_of_unlike_sites_e": {"Pt1": -0.83, "Pt2": -1.06, "Pt3": -1.04, "Pt4": -0.61, "Ga1": 0.81, "Ga2": 0.58}, "mean_basin_volumes_Å3": {"La": 19.8, "Pt": 22.0, "Ga": 12.9}}, "ground_state": {"method": "r²SCAN", "program": "our DFT code", "energy_above_hull_meV_per_atom": 0, "magnetic_order": "none"}, "run_times": {"this_property": ["Our DFT code, r²SCAN single point with Bader charges (14 atoms, 360 k-points): 27 s on 16 vCPUs (AMD EPYC)."]}}